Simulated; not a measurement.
{"formula": "Y2SiO5", "space_group": "C2/c", "property": "point defect", "of": {"defect": "interstitial O"}, "method": {"name": "DD-RSH-CAM supercell at one k-point, with the atoms relaxed from where r²SCAN left them after a search in PBEsol, and corrected for its size, with r²SCAN's changes of energy in a larger supercell of 192 atoms", "program": "VASP 6.6.1, with our DFT code for the band gap and the permittivities, and pydefect 0.10.1 for the correction", "known_error": "This sort of defect wasn't checked systematically, but donors' levels deeper than 0.1 eV were 0.4 eV from measured ones on average, and anion vacancies' 0.2 eV; those tests had no larger supercell and no relaxation in the hybrid."}, "notes": ["Charges from +2 to −2 were calculated, in a supercell of 96 atoms whose images lie 10.4 Å apart. There, at one mean-value k-point, away from Γ, VASP relaxed 52 defect structures with PBEsol, and then, with r²SCAN, the best at each charge that the defect held. A relaxation stops, often at its first step in the second functional, once it is predicted to gain under 4 meV more in the first or 8 meV in the second, and that gain is counted. One that runs out of steps may have up to 50 meV left. The size correction (after Kumagai and Oba) uses a static permittivity of 10.0 to 12.0 by axis.", "Each charge's spin was chosen in PBEsol, at a k-point that splits degenerate levels, so a higher one may be the true one. Only its likeliest places were calculated, so a lower one may have been missed. Only the nearest neighbours are listed, so longer bonds may be left out.", "The remaining notes are on the crystal's structure and ground state.", "The gap in r²SCAN is typically 20 to 30% too narrow, by our tests."], "caution": "Some of these results are doubtful; see the notes after them.", "structure": {"cell": {"a": 14.431, "b": 6.739, "c": 10.426, "beta": 122.2}, "sites": [["Y", "8f", 0.0367, 0.2446, 0.4653], ["Y", "8f", 0.1416, 0.1234, 0.8352], ["Si", "8f", 0.1814, 0.4094, 0.3075], ["O", "8f", 0.0178, 0.0954, 0.8974], ["O", "8f", 0.0898, 0.4978, 0.1415], ["O", "8f", 0.1191, 0.2133, 0.3206], ["O", "8f", 0.2036, 0.1466, 0.6751], ["O", "8f", 0.2005, 0.4319, 0.9371]], "relaxed_in": "r²SCAN", "starting_structure": "a measured one from the Crystallography Open Database"}, "values": {"host_band_gap_eV": 8.25, "stable_charges": [2, 0, -2], "transition_levels": [{"charges": "+2/0", "above_valence_band_eV": 2.31, "below_conduction_band_eV": 5.93}, {"charges": "0/-2", "above_valence_band_eV": 4.49, "below_conduction_band_eV": 3.76}]}, "ground_state": {"method": "r²SCAN", "program": "our DFT code", "energy_above_hull_meV_per_atom": 0, "magnetic_order": "none"}, "notes_on_the_results": {"notes": ["VASP then relaxed the perfect cell and five of the defect's structures in DD-RSH-CAM, on the same lattice. The perfect cell's atoms moved by up to 0.12 Å, which gained 0.51 eV, and the defect's structures were given the same moves beforehand. The valence-band top is the perfect cell's highest level, moved by r²SCAN's step from its k-point to the true top. The gap of 8.25 eV is DD-RSH-CAM's by our DFT code on r²SCAN's structure, less the 0.01 eV by which relaxing narrowed it at the cell's k-point. DD-RSH-CAM's share of exact exchange falls from 100% at short range to 30% at long range, which is the inverse of the crystal's electronic permittivity, and is half way between at 0.3 Å.", "With r²SCAN, VASP also relaxed the states that are stable or nearly so in a larger supercell, of 192 atoms whose images lie 13.5 Å apart, and corrected them likewise. That changed their energies by −0.07 eV at +2, 0.00 eV at +1, −0.01 eV at 0, +0.02 eV at −1 and +0.08 eV at −2. DD-RSH-CAM wasn't run in that cell, and its energies at those charges are given the same changes.", "As the Fermi level rises through the gap, the defect's charge goes from +2 to 0, then −2. (+2/0) lies 2.31 eV above the valence-band top and 5.93 eV below the conduction-band bottom. It takes more than one electron at once (negative U), and there the charge +1 lies 0.11 eV higher. (0/−2) lies 4.49 eV above the valence-band top and 3.76 eV below the conduction-band bottom. It takes more than one electron at once (negative U), and there the charge −1 lies 0.21 eV higher.", "Counting from the valence-band top, the study from r²SCAN's energies, in HSE06's gap of 6.5 eV, has (+2/+1) at 0.97 eV; (+1/0) at 1.09 eV; (0/−2) at 2.95 eV. That puts (+2/+1) 5.54 eV, (+1/0) 5.42 eV and (0/−2) 3.56 eV below HSE06's conduction-band bottom.", "At a charge of −2, it has 1 Si at 1.70 Å and 3 Y at 2.39 to 2.56 Å, and one O atom has moved 1.2 Å away from it. At a charge of 0, it has 1 O at 1.44 Å. At a charge of +2, it has 2 O at 1.43 Å.", "The defect's own relaxation in DD-RSH-CAM gained 0.20 eV at +2, 0.23 eV at +1, 0.14 eV at 0, 0.09 eV at −1 and 0.17 eV at −2.", "The following capture's numbers are only for information, and aren't settled, since one of its two states isn't counted as stable. At a charge of −2 the defect can capture a hole from the valence-band top, which frees 4.28 eV. The atoms then move, by 3.8 amu^½ Å in mass-weighted distance, and give 1.97 eV to phonons, so the emission peaks at 2.31 eV. Of that relaxation, 0.36 eV is the correction for the cell's size, mostly for the ions' polarisation beyond it. The motion and its forces are only those within the cell. By the forces that set off that motion, the phonons' mean energy is 63 meV, and so the Huang–Rhys factor is 32. That makes the band 0.83 eV wide at half its height in the cold, and 0.90 eV at 300 K. The two states' parabolas cross 0.68 eV up, which is the classical barrier to capture without light. Any error in DD-RSH-CAM's gap passes into these energies. This capture is at the level (−1/−2), 4.28 eV above the valence-band top and 3.96 eV below the conduction-band bottom. That isn't among the levels above, since the state at a charge of −1 misses being stable by 0.21 eV where it comes nearest. In that state, with one unpaired electron and 91% of the atoms' spin on two O, it has 1 Si at 1.72 Å, 1 O at 1.99 Å and 2 Y at 2.36 to 2.59 Å, and one O atom has moved 1.0 Å away from it.", "In the study in r²SCAN, the last hole at a charge of +2 is bound hardly more deeply, if at all, than one that traps itself in the perfect crystal, which gains 0.97 eV with its self-interaction avoided. So it may belong or pass to the host, and that charge may not be stable. In our tests on nine oxides of Zn, Cd or main-group metals, DD-RSH-CAM's gap was always wider than the measured one, by 0.7 eV on average. So this gap may be too wide, and levels may lie nearer one edge or both than is given."]}, "run_times": {"this_property": ["Our DFT code, r²SCAN DFPT permittivity and Born charges with their ground state (32 atoms, 30 k-points, further k-points of its own for the field's response): 14 s on 16 vCPUs (AMD EPYC).", "Our DFT code, RPA@r²SCAN dielectric matrix at one q-point with its ground state (32 atoms, 3 k-points, 1,790 empty bands, 150 eV screening cutoff): 66 s on 16 vCPUs (AMD EPYC).", "Our DFT code, DD-RSH-CAM single point (32 atoms, 16 k-points): 1.9 min on 16 vCPUs (AMD EPYC).", "Our DFT code, DD-RSH-CAM's screened stand-in single point with band energies (32 atoms, 16 k-points, bands at 4 k-points): 2.6 min on 16 vCPUs (AMD EPYC).", "Our DFT code, r²SCAN single point (32 atoms, 30 k-points): 17 s on 4 vCPUs (Intel Xeon 6975P-C).", "Our DFT code, HSE06 single point with band energies (32 atoms, 16 k-points, bands at 4 k-points): 2.1 min on 16 vCPUs (AMD EPYC).", "Our DFT code, r²SCAN single point with band energies (32 atoms, 60 k-points, bands at 4 k-points): 10 s on 16 vCPUs (AMD EPYC).", "Our DFT code, r²SCAN DFPT Γ-point phonons, permittivity and Born charges with their ground state (32 atoms, 30 k-points, further k-points of its own for the field's response): 86 s on 16 vCPUs (AMD EPYC).", "pydefect, finite-size charge corrections, 50 runs: 2 to 3 s each on 4 vCPUs, summing to 1.9 min.", "Its runs, timed or not, include those on the perfect crystal, and the semilocal search for the defect's structures."]}}